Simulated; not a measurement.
{"material": "V(110) on Mg-ended KMgF₃(001) (cubic perovskite structure)", "family": "metal films on oxides and halides", "design": {"metal": "V(110)", "substrate": "KMgF3(001):Mg"}, "interface": "V(110) on Mg-ended KMgF₃(001) (cubic perovskite structure)", "metal_structure": "bcc", "model": "A clean film on a clean face, at 0 K. It is strained to a common cell with at least six of its atoms to a layer, and never to a smaller one or a multiple of that, even where the two lattices match, so it usually meets the face at many different sites. The work of adhesion is the work to part them, or twice the metal's surface energy if that is less. The contact angle follows from it by the Young–Dupré equation.", "method": "r²SCAN+rVV10 with PAW at 450 eV, in the DFT code. The learned potential PET-MAD searched for the face's reconstruction and the film's placing, and DFT relaxed the lowest that it found, with the ceramic's lower half held and the film's outer layers rigid. There is no dipole correction. Each material's crystal and surface energy, and an insulator's band edges, were calculated once beforehand, and aren't among this design's timed runs.", "check_against_measurements": {"summary": "The work of adhesion was compared with published wetting, mostly read at second hand (Harding 1970, Ogino 1973, Li 1992, Gladkikh 2015, and others). Nearly all is of liquid drops, whose works were divided by 0.78, the median ratio of the liquids' measured tensions to the calculated surface energies. On 46 pairs, changes were 0.73 J/m² off, against 0.84 for predicting none, but changes of substrate alone were no better than predicting none, and Fe, Co and Ni on silica came out about 1 J/m² too low. So the least change is supported only for a change of metal. A single contact angle, fitted to all pairs, does better, at 0.60. Pairs that reacted in the laboratory were left out, though some are allowed here, such as Ti on MgO. The angle was not scored, and the height and the barrier are unchecked. Three pairs that were found later, on Y₂O₃ and BaTiO₃, were missed by 0.4 to 0.6 J/m², and leave those figures nearly as they are. Only 16 of the listed crystals were compared, so the rest are unchecked, as are films of Sb, Bi and compounds.", "properties": {"work of adhesion": {"bar": "missed, with an error in a change of 0.73 J/m² where at most 0.45 was allowed, and 73% of signs right where 80% were needed", "least_change_taken_as_resolved": "0.8 J/m²"}}, "failed": {"a work of adhesion's change between two substrates": "an error in a change of 0.68 J/m², against a bar of 0.45 and 0.60 for predicting no change"}}, "known_limit": "The work to part is the strained film's, while the metal's surface energy is the unstrained one. The contact angle, the cap on the work of adhesion and any interface energy therefore mix the two, and may be biased where the strain changes the film's area by over 5%, as it does in this cell. The size of that bias wasn't calculated.", "warnings": ["This face's ending names its highest atoms, or an ionic crystal's highest cation, which needn't make up its whole outer plane."], "caution": "Some of these results are doubtful; see the notes after them.", "work_of_adhesion_J_per_m2": 0.62, "work_to_part_J_per_m2": 0.62, "work_to_part_before_sides_relax_J_per_m2": 1.29, "work_to_part_by_PET_MAD_J_per_m2": 0.46, "given_back_as_sides_relax_J_per_m2": {"film": 0.32, "ceramic": 0.34}, "contact_angle_degrees": 142, "metal_surface_energy_J_per_m2": 2.92, "ceramic_surface_energy_mean_of_both_faces_J_per_m2": 0.71, "first_layer_above_highest_ceramic_atom_angstrom": 2.35, "first_layer_to_nearest_ceramic_atom": {"V–K": {"least_angstrom": 4.69, "mean_angstrom": 4.93, "film_atoms": 8, "film_atoms_near_the_least": 7, "near_means_within_angstrom": 0.35}, "V–F": {"least_angstrom": 2.22, "mean_angstrom": 2.82, "film_atoms": 8, "film_atoms_near_the_least": 4, "near_means_within_angstrom": 0.35}, "V–Mg": {"least_angstrom": 2.87, "mean_angstrom": 3.14, "film_atoms": 8, "film_atoms_near_the_least": 7, "near_means_within_angstrom": 0.35}}, "in_the_top_angstrom_of_a_cell_of_the_bare_face": "2 F and 1 Mg", "area_angstrom2": 47.1, "film_principal_strains": [-0.0014, -0.0585], "angle_as_laid_between_film_shortest_in_plane_bond_and_face_shortest_repeat_degrees": 11.3, "k_mesh": [5, 3, 1], "electron_barrier_with_HSE06_edges_eV": 3.48, "ceramic_HSE06_gap_on_its_mesh_eV": 9.72, "barrier_range_over_the_middle_atoms_eV": 0.41, "barrier_definition": "The bulk's HSE06 conduction edge, lined up on the electrostatic potential at the slab's middle atoms, less the slab's r²SCAN+rVV10 Fermi level. The range is the span of those atoms' line-ups. That span is between single sites of a thin, relaxed slab, and isn't the mean's error. In 173 test designs the innermost atoms alone moved the mean by at most about 0.25 eV.", "bulk_HSE06_and_r2SCAN_edges_seconds_on_16_CPUs": 21, "crystals": ["KMgF₃ is indexed in Pm-3m, with a = 3.962 Å, as DFT relaxed it. It started from the Crystallography Open Database's entry 9006966, which PET-MAD relaxed first."], "structure_relaxed_by_PET_MAD": {"cell_angstrom": [[3.962, 3.962, 0.0], [-7.924, 3.962, 0.0], [0.0, 0.0, 30.061]], "elements": ["K", "K", "K", "F", "F", "F", "Mg", "Mg", "Mg", "F", "F", "F", "F", "F", "F", "K", "K", "K", "F", "F", "F", "Mg", "Mg", "Mg", "F", "F", "F", "F", "F", "F", "K", "K", "K", "F", "F", "F", "Mg", "Mg", "Mg", "F", "F", "F", "F", "F", "F", "V", "V", "V", "V", "V", "V", "V", "V", "V", "V", "V", "V", "V", "V", "V", "V", "V", "V", "V", "V", "V", "V", "V", "V", "V", "V", "V", "V", "V", "V", "V", "V"], "positions_angstrom": [[-3.962, 3.962, 5.567], [-7.924, 3.962, 5.567], [0.0, 3.962, 5.567], [-1.981, 5.943, 5.5], [1.981, 1.981, 5.5], [-1.981, 1.981, 5.5], [-1.981, 5.943, 7.466], [1.981, 1.981, 7.466], [-1.981, 1.981, 7.466], [-3.962, 5.943, 7.494], [0.0, 1.981, 7.494], [-3.962, 1.981, 7.494], [-1.981, 3.962, 7.494], [-5.943, 3.962, 7.494], [1.981, 3.962, 7.494], [-3.962, 3.962, 9.465], [0.0, 0.0, 9.465], [0.0, 3.962, 9.465], [-1.981, 5.943, 9.465], [1.981, 1.981, 9.465], [-1.981, 1.981, 9.465], [-1.977, 5.94, 11.421], [1.996, 1.967, 11.438], [-1.989, 1.99, 11.437], [-3.934, 5.931, 11.485], [0.004, 1.977, 11.515], [-3.982, 1.985, 11.483], [-1.985, 3.982, 11.486], [-5.931, 3.935, 11.486], [1.985, 3.959, 11.514], [-3.955, 3.957, 13.457], [0.044, -0.043, 13.376], [-0.023, 3.989, 13.376], [-1.973, 5.934, 13.705], [2.136, 1.827, 13.44], [-2.128, 2.122, 13.438], [-1.977, 5.927, 15.68], [1.892, 2.069, 15.359], [-1.873, 1.874, 15.352], [-4.046, 6.032, 15.762], [0.01, 1.976, 15.036], [-3.848, 1.835, 15.77], [-1.86, 3.853, 15.761], [-6.054, 4.047, 15.764], [1.997, 3.952, 15.042], [-4.935, 8.885, 18.176], [-2.405, 8.322, 17.865], [-2.96, 10.872, 18.179], [0.433, 5.477, 17.862], [0.023, 7.895, 18.252], [-4.365, 6.361, 17.869], [2.439, 7.482, 17.868], [-1.959, 5.917, 18.488], [-5.928, 7.895, 20.198], [-3.47, 7.418, 20.232], [-3.948, 9.876, 20.198], [-0.461, 4.409, 20.235], [-0.954, 6.927, 20.306], [-1.489, 9.399, 20.187], [1.519, 6.39, 20.188], [0.985, 8.866, 20.304], [-4.941, 8.886, 22.457], [-2.464, 8.391, 22.457], [-2.96, 10.867, 22.457], [0.507, 5.419, 22.457], [0.012, 7.895, 22.457], [-4.445, 6.41, 22.457], [2.488, 7.4, 22.457], [-1.969, 5.914, 22.457], [-5.931, 7.895, 24.561], [-3.455, 7.4, 24.561], [-3.95, 9.876, 24.561], [-0.483, 4.428, 24.561], [-0.978, 6.905, 24.561], [-1.474, 9.381, 24.561], [1.498, 6.41, 24.561], [1.003, 8.886, 24.561]]}, "structure_relaxed_by_DFT": {"cell_angstrom": [[3.962, 3.962, 0.0], [-7.924, 3.962, 0.0], [0.0, 0.0, 30.061]], "elements": ["K", "K", "K", "F", "F", "F", "Mg", "Mg", "Mg", "F", "F", "F", "F", "F", "F", "K", "K", "K", "F", "F", "F", "Mg", "Mg", "Mg", "F", "F", "F", "F", "F", "F", "K", "K", "K", "F", "F", "F", "Mg", "Mg", "Mg", "F", "F", "F", "F", "F", "F", "V", "V", "V", "V", "V", "V", "V", "V", "V", "V", "V", "V", "V", "V", "V", "V", "V", "V", "V", "V", "V", "V", "V", "V", "V", "V", "V", "V", "V", "V", "V", "V"], "positions_angstrom": [[-3.962, 3.962, 5.567], [-7.924, 3.962, 5.567], [0.0, 3.962, 5.567], [-1.981, 5.943, 5.5], [1.981, 1.981, 5.5], [-1.981, 1.981, 5.5], [-1.981, 5.943, 7.466], [1.981, 1.981, 7.466], [-1.981, 1.981, 7.466], [-3.962, 5.943, 7.494], [0.0, 1.981, 7.494], [-3.962, 1.981, 7.494], [-1.981, 3.962, 7.494], [-5.943, 3.962, 7.494], [1.981, 3.962, 7.494], [-3.962, 3.962, 9.465], [0.0, 0.0, 9.465], [0.0, 3.962, 9.465], [-1.981, 5.943, 9.465], [1.981, 1.981, 9.465], [-1.981, 1.981, 9.465], [-1.978, 5.941, 11.442], [1.996, 1.967, 11.444], [-1.99, 1.992, 11.444], [-3.938, 5.935, 11.453], [0.003, 1.979, 11.498], [-3.981, 1.986, 11.453], [-1.984, 3.982, 11.454], [-5.934, 3.939, 11.452], [1.984, 3.96, 11.498], [-3.957, 3.958, 13.497], [0.061, -0.058, 13.375], [-0.048, 4.014, 13.376], [-1.975, 5.94, 13.627], [2.153, 1.811, 13.407], [-2.143, 2.143, 13.407], [-1.976, 5.931, 15.648], [1.889, 2.077, 15.328], [-1.872, 1.879, 15.327], [-4.032, 5.995, 15.71], [0.008, 1.982, 14.954], [-3.878, 1.898, 15.712], [-1.915, 3.878, 15.707], [-6.008, 4.031, 15.711], [1.995, 3.959, 14.956], [-4.897, 8.834, 18.162], [-2.453, 8.351, 17.862], [-3.019, 10.921, 18.167], [0.453, 5.442, 17.862], [0.018, 7.908, 18.187], [-4.396, 6.405, 17.871], [2.474, 7.458, 17.88], [-1.964, 5.934, 18.52], [-5.933, 7.899, 20.222], [-3.47, 7.42, 20.208], [-3.953, 9.881, 20.222], [-0.471, 4.42, 20.208], [-0.945, 6.944, 20.288], [-1.508, 9.421, 20.157], [1.53, 6.383, 20.157], [0.973, 8.862, 20.284], [-4.941, 8.89, 22.385], [-2.465, 8.395, 22.385], [-2.96, 10.871, 22.385], [0.507, 5.423, 22.385], [0.011, 7.899, 22.385], [-4.446, 6.414, 22.385], [2.488, 7.404, 22.385], [-1.97, 5.918, 22.385], [-5.932, 7.899, 24.489], [-3.456, 7.404, 24.489], [-3.951, 9.88, 24.489], [-0.484, 4.432, 24.489], [-0.979, 6.909, 24.489], [-1.474, 9.385, 24.489], [1.497, 6.414, 24.489], [1.002, 8.89, 24.489]]}, "notes_on_the_results": {"warnings": ["The ceramic's top, from which the height is taken, is at its highest F, and 0.24 Å above the bare face's. Of the atoms in its outer 1 Å, 4 of 6 F have risen by 0.24 Å, 1 of 3 Mg has risen by 0.29 Å and 2 of 6 F have sunk by 0.52 Å. The rest have kept their heights within 0.1 Å."]}, "run_times": ["search of a film's placings with PET-MAD (77 atoms): 113 s on 16 vCPUs (AMD EPYC).", "r²SCAN+rVV10 relaxation of a slab, 5 runs (32 to 77 atoms): 47 to 363 s each on 16 vCPUs (AMD EPYC, Intel Xeon).", "r²SCAN+rVV10 levels of a slab (77 atoms): 47 s on 16 vCPUs (AMD EPYC)."]}